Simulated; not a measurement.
{"formula": "SrMgCr(PO4)2", "space_group": "P-1", "property": "lattice thermal conductivity", "of": {"temperature_K": 600}, "method": {"name": "the phonons' Boltzmann equation with three-phonon, four-phonon and isotope scattering but none by spins, and wave-like tunnelling between branches, on forces from r²SCAN+U", "program": "The DFT code, phono3py 4.13 and FourPhonon 1.3, with our own scripts for the force constants", "known_error": "In our test of r²SCAN near 300 K on 7 crystals with such strongly damped phonons, it was typically a factor of 1.4 from the measured value, and mostly too low. None of those was a metal or a magnet, or held hydrogen."}, "notes": ["The crystal is taken as perfectly ordered, and any mixing of its elements on one kind of site, as in a solid solution, would usually lower the conductivity, and greatly if their masses differ widely.", "The conductivity is a mean over directions, for the perfect lattice as it is at 0 K, whether or not that survives to this temperature.", "The force constants were fitted to the forces in 142 randomly displaced supercells, with Born charges found by perturbation theory with PBEsol+U, on the crystal as relaxed in that, with a U of 2.8 eV on Cr.", "The forces are those of the antiferromagnetic state that was calculated, at 0 K. Heat that the spins carry is left out, and so is their scattering of phonons. That scattering would lower the lattice's part, above all where the spins are disordered. In our test at 300 K, MnF₂, MnO and MnTe, and NiO and Fe₂O₃ with a U, came out at 0.7 to 1.4 times their measured conductivities, but Cr₂O₃ at 3.4 times.", "The strongest bonds set the cubic forces' share, which says little of a loosely held atom.", "The carriers' medians are weighted by the heat that each mode carries, and that of the free path needn't be the product of the other two. These medians follow whichever modes still carry the heat, so more scattering can raise them.", "Branches are counted from the lowest at each wavevector.", "The phonons' mesh has 245 wavevectors, and a listed mode's share of the heat is that of all its equivalent wavevectors together. The modes nearest Γ also stand for the longer waves that the mesh misses, so their shares, and those of the lowest frequencies, depend on the mesh. The four-phonon rates are sampled at random, so the lifetime and share of a mode that is scattered mostly that way can be far off.", "Tunnelling between branches is in the conductivity, and is left out of the shares of the heat and of the medians.", "An element's sites are numbered in the order in which the structure lists them.", "The heat capacity and the diffusivity too are the vibrations' alone.", "Wavevectors q are in the reciprocal axes of the conventional cell.", "The remaining notes are on the crystal's structure and ground state.", "In our tests on oxides, the gap in r²SCAN with a U missed measured ones by 0.5 eV on average, and was about as often too wide as too narrow.", "r²SCAN+U can choose the wrong magnetic order, or give one to a crystal that really has none."], "caution": "Some of these results are doubtful; see the notes after them.", "structure": {"cell": {"a": 5.649, "b": 6.592, "c": 9.251, "alpha": 109.32, "beta": 102.17, "gamma": 98.69}, "sites": [["Sr", "2i", 0.2341, 0.2033, 0.4415], ["Mg", "2i", 0.5052, 0.4187, 0.1485], ["Cr", "2i", 0.1392, 0.8537, 0.0441], ["P", "2i", 0.1165, 0.5781, 0.2614], ["P", "2i", 0.3402, 0.0246, 0.7951], ["O", "2i", 0.121, 0.9311, 0.8486], ["O", "2i", 0.1303, 0.411, 0.0997], ["O", "2i", 0.1352, 0.4777, 0.7043], ["O", "2i", 0.1593, 0.8086, 0.2539], ["O", "2i", 0.2488, 0.9895, 0.6208], ["O", "2i", 0.3407, 0.5581, 0.3797], ["O", "2i", 0.4544, 0.1069, 0.1773], ["O", "2i", 0.4554, 0.2731, 0.904]], "relaxed_in": "r²SCAN+U (U = 1 eV on Cr)", "starting_structure": "a calculated one from the Materials Project"}, "values": {"conductivity_W_per_m_K": 1.3, "conductivity_by_axis_W_per_m_K": {"a": 1.3, "b": 1.4, "c": 1.2}, "principal_conductivities_W_per_m_K": [0.96, 1.3, 1.6], "isotopically_pure_conductivity_W_per_m_K": 1.3, "conductivity_in_100_nm_grains_W_per_m_K": 1.2, "conductivity_by_axis_within_one_100_nm_grain_W_per_m_K": {"a": 1.2, "b": 1.4, "c": 1.1}, "frequency_below_which_heat_is_carried_in_100_nm_grains_cm-1": {"50%": 63, "90%": 380}, "percent_of_heat_by_the_lowest_three_branches_in_100_nm_grains": 57, "lattice_thermal_diffusivity_mm2_per_s": 0.42, "isochoric_heat_capacity_MJ_per_m3_K": 3.06, "heat_carriers": {"median_free_path_nm": 5.1, "median_speed_km_per_s": 3.0, "median_lifetime_ps": 1.6, "percent_of_heat_capacity_that_carries_half_the_heat": 0.48}, "frequency_below_which_heat_is_carried_cm-1": {"50%": 61, "90%": 363}, "percent_of_heat_by_frequency_cm-1": {"0 to 100": 65, "100 to 200": 16, "200 to 300": 5, "300 to 400": 5, "400 to 500": 1, "500 to 600": 1, "600 to 700": 0, "700 to 800": 0, "800 to 900": 0, "900 to 1000": 1, "over 1000": 5}, "percent_of_heat_by_branch": {"1": 18, "2": 30, "3": 13, "4": 3, "5": 2, "6": 3, "7 to 78": 32}, "modes_that_carry_the_most_heat": [{"branch": 2, "at": "q = (1/7, 0, 0)", "equivalent_wavevectors": 2, "frequency_cm-1": 32, "speed_km_per_s": 3.5, "lifetime_ps": 12, "percent_of_heat": 4.8}, {"branch": 2, "at": "q = (1/7, 0, −1/5)", "equivalent_wavevectors": 2, "frequency_cm-1": 40, "speed_km_per_s": 3.8, "lifetime_ps": 7.5, "percent_of_heat": 3.4}, {"branch": 2, "at": "q = (0, 0, 1/5)", "equivalent_wavevectors": 2, "frequency_cm-1": 32, "speed_km_per_s": 3.9, "lifetime_ps": 7.7, "percent_of_heat": 3.2}, {"branch": 3, "at": "q = (1/7, 0, 0)", "equivalent_wavevectors": 2, "frequency_cm-1": 61, "speed_km_per_s": 6.4, "lifetime_ps": 2.4, "percent_of_heat": 3.2}, {"branch": 2, "at": "q = (0, 1/7, −1/5)", "equivalent_wavevectors": 2, "frequency_cm-1": 32, "speed_km_per_s": 3.4, "lifetime_ps": 8.8, "percent_of_heat": 3.0}, {"branch": 2, "at": "q = (0, 1/7, 0)", "equivalent_wavevectors": 2, "frequency_cm-1": 30, "speed_km_per_s": 4.1, "lifetime_ps": 5.9, "percent_of_heat": 2.8}, {"branch": 1, "at": "q = (0, 1/7, −1/5)", "equivalent_wavevectors": 2, "frequency_cm-1": 28, "speed_km_per_s": 3.4, "lifetime_ps": 7.6, "percent_of_heat": 2.6}, {"branch": 3, "at": "q = (1/7, 0, −1/5)", "equivalent_wavevectors": 2, "frequency_cm-1": 53, "speed_km_per_s": 5.2, "lifetime_ps": 3.0, "percent_of_heat": 2.5}], "heat_capacity_weighted_anharmonic_linewidth_percent_of_frequency": 7.5, "that_linewidth_without_four_phonon_scattering_percent": 4.0, "cubic_forces_at_classical_thermal_displacements_percent_of_harmonic": 19, "four_phonon_percent_of_heat_carrying_phonons_scattering": 30, "tunnelling_percent_of_conductivity": 48}, "ground_state": {"method": "r²SCAN+U", "program": "dft", "energy_above_hull_meV_per_atom": 30, "magnetic_order": "antiferromagnetic"}, "notes_on_the_results": {"notes": ["The direction of the lowest principal value lies 36° from the normal to a and b.", "The conductivity would be 32% higher without four-phonon scattering, and unchanged in the relaxation-time approximation.", "Our own correction for the longest sound waves, which phono3py's mesh samples poorly, gives 9% of the conductivity.", "The grains' walls are taken to scatter every phonon. The conductivity in grains includes 0.62 W/(m K) of tunnelling, which was calculated again with the walls' scattering added to the modes' widths. The values by axis within one grain include tunnelling.", "Tunnelling isn't calculated again for the mean values without four-phonon scattering and with one isotope of each element, but is held at 0.62 W/(m K).", "By the fitted force constants, the lowest optical mode at Γ is 80 cm⁻¹, with 55% of its kinetic energy on O (29% on O6), 22% on Mg and 10% on Sr; and the lowest mode of the waves that double the cell, at q = (0, 0, 1/2), is 46 cm⁻¹, with 48% of its kinetic energy on O, 19% on Cr, 18% on Mg and 12% on P. A mode can be low because its atoms are heavy, so these shares needn't show which atom is held most loosely.", "At 600 K its phonons are strongly damped. Heat then also shifts their frequencies, which is left out, and can change the value by a third or more.", "A separate calculation of its harmonic spectrum, by frozen waves, found no imaginary mode at its own wavevectors."]}, "run_times": {"this_property": ["Drawing of randomly displaced supercells: 5 s on 4 vCPUs (AMD EPYC).", "r²SCAN+U single point, 145 runs (spin-polarised): from 29 s (78 atoms, 4 k-points) to 17 min (130 atoms, 6 k-points) on 4 vCPUs, summing to 5.7 h.", "r²SCAN+U single point (130 atoms, 6 k-points, spin-polarised): 73 s on 16 vCPUs (Intel Xeon 6975P-C).", "PBEsol+U single point, 3 runs (26 atoms, spin-polarised): from 16 s (36 k-points) to 38 s (140 k-points) on 16 vCPUs (AMD EPYC), summing to 71 s.", "PBEsol+U search for the lowest filling of the orbitals (26 atoms, 12 k-points, spin-polarised, light settings): 23 s on 4 vCPUs (AMD EPYC).", "PBEsol+U relaxation (26 atoms, 36 k-points, spin-polarised, 6 steps): 37 s on 16 vCPUs (AMD EPYC).", "PBEsol+U single point with band energies, 2 runs (26 atoms, 140 k-points, spin-polarised): 40 s (bands at 15 k-points) and 90 s (bands at 140 k-points) on 16 vCPUs (AMD EPYC).", "PBEsol+U DFPT permittivity and Born charges with their ground state (26 atoms, 60 k-points, further k-points of its own for the field's response, spin-polarised): 88 s on 16 vCPUs (Intel Xeon 6975P-C).", "phono3py and FourPhonon, phonon Boltzmann transport with three-phonon scattering and randomly sampled four-phonon processes, after a fit of force constants to given forces (26 atoms, 245 three-phonon q-points): 28 min on 16 vCPUs (AMD EPYC).", "Together these used 32 vCPU-hours."]}}